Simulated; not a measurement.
{"material": "amorphous As₂₇Se₇₃", "family": "selector and phase-change alloys", "design": {"base": "Se", "second": "As", "second_percent": 27, "third": null, "third_percent": 0, "fourth": null, "fourth_percent": 0}, "nominal_atomic_percent": {"As": 27.0, "Se": 73.0}, "method": "One cell of this glass, which learned potentials quenched from the melt and DFT then relaxed. One cell's values scatter about the glass's. The melts were cooled under a load, which was chosen to bring six trial glasses near their measured densities. So fast a quench leaves more disorder than a real glass has, and the composition may really crystallise or unmix. The cells were relaxed in r²SCAN+rVV10 at one k-point, without spin, first by VASP and then more tightly by our DFT code, which moved this cell's atoms by up to 2.10 Å. The density, the neighbours, the spectrum and HSE06's levels are our DFT code's, of the cells as it left them. The moduli, the formation energy and any dielectric constant are VASP's, of the cells as VASP had left them. A cell counts as relaxed if no force is over 0.15 eV/Å. A learned potential proposes how the ions follow a strain or a field, and directions in which it slides are pinned. That can leave one cell's modulus a fifth too high. The moduli are Voigt's averages, an upper bound. Neighbours are counted within 0.4 Å of the sum of their covalent radii but not across four-membered rings, and their means are over the atoms. The mean bond length averages each kind of bond's median. The formation energy is from the elements' crystals and molecules, whose runs had their own cutoff and k-meshes, with no correction. The electrons' responses are plain r²SCAN's. The spectrum is our DFT code's, of independent electrons on a 2×2×2 mesh, with the empty bands raised by HSE06's shift. Tauc's line is fitted where α is 100,000 to 400,000 per cm. The index is at 1550 nm, from that spectrum alone. The index leaves out the defects' absorption, below the Tauc gap or under 0.25 eV in r²SCAN. From that cut up to the foot of the range of Tauc's fit, or to 0.2 eV above the cut if that is higher, ε₂ is capped by a curve of Tauc's form, (1 − cut/E)², which is scaled to meet the spectrum there, so that ε₂ falls to zero with no step. That shape is a choice. The cut, and the share of ε₂ that the cap keeps, are the whole glass's. A nearly gapless cell's index can be a fifth from the others'.", "check_against_measurements": {"summary": "Against measurements on chalcogenide films and glasses, this method's mean error, and its root-mean-square error in a change, were: density 3% low and 4% (32 cases, and 1 with no value); Young's modulus 14% low and 20% (32 cases); index 7% high and 11% (18 cases); dielectric constant κ 4% high and 24% (8 cases, and 2 with no value); Tauc gap 22% low and 29% (27 cases). Over amorphous materials of all sorts, they were 1% high and 2% for 50 bond lengths, and 1% high and 13% for 53 coordination numbers. Between like materials the Tauc gap did no better than predicting no change. There were too few cases to judge dielectric constant κ. No formation energy or thermal conductivity was compared. The check didn't have the cap on the spectrum, or our DFT code's relaxation, spectra and levels, so the errors with those are untested.", "properties": {"density": {"bar": "met", "least_change_taken_as_resolved": "10%"}, "Young's modulus": {"bar": "missed, with an error in a change of 20%, against a bar of 13% and 44% for predicting no change", "least_change_taken_as_resolved": "22%"}, "refractive index": {"bar": "missed, with an error in a change of 11%, against a bar of 3.5% and 22% for predicting no change", "least_change_taken_as_resolved": "13%"}, "mean bond length": {"bar": "missed, with an error in a change of 2.7% among films, against a bar of 2% and 22% for predicting no change", "least_change_taken_as_resolved": "4%"}, "mean coordination number": {"bar": "missed, with an error in a change of 13% (15% among films), against a bar of 10% and 69% for predicting no change", "least_change_taken_as_resolved": "17%"}}, "failed": {"Tauc gap, between like materials": "an error in a change of 29%, against a bar of 9% and 24% for predicting no change"}}, "atoms_in_the_cell": {"As": 26, "Se": 71}, "density_g_per_cm3": 4.291, "youngs_modulus_gpa": null, "mean_coordination": 2.268, "mean_bond_length_angstrom": 2.404, "formation_energy_ev_per_atom": 0.008, "static_dielectric_constant": 9.296, "refractive_index": 2.703, "tauc_gap_ev": 1.705, "bulk_modulus_gpa": null, "shear_modulus_gpa": null, "electronic_dielectric_constant": 7.189, "hse06_gap_between_levels_at_gamma_ev": 1.92, "failures": [], "structure_from_the_learned_potential": {"cubic_cell_side_angstrom": 14.271, "positions_angstrom": {"As": [[13.738, 9.7, 10.353], [11.968, 8.225, 1.433], [5.684, 14.065, 12.67], [5.574, 9.494, 4.651], [5.153, 13.361, 8.842], [5.084, 8.673, 8.163], [2.52, 5.67, 12.331], [2.678, 10.882, 9.678], [9.534, 9.185, 12.898], [13.167, 12.32, 7.138], [13.26, 13.245, 13.663], [0.515, 9.36, 7.654], [5.897, 6.148, 5.294], [4.859, 0.675, 1.509], [6.956, 2.076, 7.742], [0.192, 3.4, 6.975], [11.795, 2.155, 4.63], [8.803, 4.525, 13.448], [11.191, 7.074, 10.209], [11.651, 5.235, 5.484], [10.982, 1.68, 13.025], [5.765, 5.129, 11.634], [9.725, 1.899, 9.603], [7.273, 7.499, 0.324], [2.684, 6.283, 7.283], [5.578, 11.55, 0.954]], "Se": [[6.492, 3.797, 13.527], [9.228, 0.71, 11.641], [9.178, 8.933, 5.962], [3.945, 12.95, 6.704], [4.736, 6.311, 8.567], [12.449, 10.544, 1.798], [6.958, 0.067, 0.469], [7.979, 3.588, 9.35], [8.393, 9.629, 0.7], [7.443, 4.39, 4.791], [9.928, 0.794, 4.022], [4.34, 9.446, 1.059], [1.527, 7.653, 8.971], [1.553, 8.898, 5.517], [11.129, 4.771, 11.025], [2.296, 4.047, 7.987], [13.742, 0.962, 2.383], [3.604, 9.704, 3.258], [9.031, 5.989, 1.082], [4.554, 3.241, 3.239], [4.531, 6.992, 12.59], [6.603, 7.665, 3.503], [7.202, 11.041, 3.767], [13.726, 14.253, 10.239], [1.095, 1.45, 5.703], [12.609, 10.934, 13.726], [1.304, 1.986, 3.423], [8.591, 7.174, 7.519], [11.007, 12.058, 6.037], [11.02, 13.009, 3.904], [3.721, 3.897, 11.232], [12.219, 11.631, 10.598], [10.125, 10.786, 9.903], [0.149, 3.366, 11.521], [6.526, 0.428, 4.654], [12.544, 6.482, 8.326], [7.426, 8.66, 8.872], [9.645, 7.839, 4.008], [0.093, 10.453, 4.496], [7.822, 7.582, 12.209], [7.337, 12.71, 5.44], [12.865, 7.963, 11.754], [12.82, 3.729, 9.752], [0.442, 12.64, 5.292], [11.118, 4.102, 3.399], [1.202, 1.54, 10.468], [3.245, 13.153, 10.296], [0.32, 13.229, 1.41], [9.697, 2.731, 0.496], [12.437, 8.614, 7.324], [3.858, 5.284, 4.333], [13.374, 5.696, 13.961], [4.743, 9.772, 10.286], [4.206, 0.621, 5.531], [12.75, 0.238, 8.081], [13.558, 3.763, 0.947], [1.489, 3.03, 0.254], [14.215, 7.492, 0.985], [6.684, 3.99, 2.594], [12.075, 7.779, 3.801], [8.54, 0.313, 8.208], [14.135, 5.119, 5.372], [4.846, 11.819, 12.976], [3.98, 12.853, 2.236], [3.819, 1.015, 13.613], [8.761, 11.147, 11.764], [2.785, 4.95, 0.364], [1.305, 10.544, 11.674], [5.048, 1.43, 9.135], [11.187, 14.095, 0.267], [11.043, 3.209, 6.696]]}}, "structure_relaxed_by_dft": {"cubic_cell_side_angstrom": 14.299, "positions_angstrom": {"As": [[13.501, 10.297, 10.509], [12.106, 8.794, 1.103], [4.781, 0.003, 12.462], [5.316, 9.086, 4.356], [5.222, 13.549, 9.184], [5.003, 8.78, 7.949], [2.56, 5.464, 11.906], [2.604, 11.126, 9.435], [9.519, 9.21, 12.421], [13.435, 12.569, 7.708], [13.552, 13.848, 0.028], [0.536, 9.574, 7.588], [5.056, 5.564, 4.728], [3.69, 0.559, 1.281], [7.345, 1.62, 7.603], [0.392, 3.441, 6.818], [11.566, 2.199, 5.333], [8.912, 4.173, 13.612], [11.347, 7.595, 9.946], [11.547, 5.37, 5.562], [10.597, 1.232, 13.477], [5.892, 5.016, 11.585], [9.509, 1.111, 10.159], [7.512, 7.251, 14.256], [2.614, 6.344, 7.291], [5.422, 11.748, 0.703]], "Se": [[6.511, 4.313, 13.834], [8.619, 0.452, 12.317], [9.405, 8.984, 5.556], [4.966, 11.901, 7.343], [4.784, 6.399, 8.38], [13.181, 10.745, 2.054], [5.875, 0.632, 0.243], [7.99, 2.91, 9.562], [8.436, 9.538, 0.227], [6.816, 4.349, 5.847], [9.916, 0.529, 4.797], [4.657, 9.391, 0.754], [1.604, 7.887, 8.872], [2.053, 9.706, 5.717], [10.79, 5.39, 10.805], [1.949, 4.361, 8.45], [13.921, 1.687, 3.06], [3.481, 9.249, 2.77], [9.441, 6.024, 0.77], [5.648, 2.147, 3.456], [4.508, 6.88, 12.246], [6.364, 7.128, 3.444], [6.888, 10.488, 3.18], [13.536, 0.211, 10.568], [2.273, 2.624, 5.512], [14.195, 11.503, 0.045], [1.621, 2.921, 3.281], [8.627, 7.509, 7.285], [11.666, 11.788, 6.255], [11.548, 13.181, 4.378], [3.956, 3.606, 11.235], [12.074, 11.736, 11.891], [10.405, 11.831, 10.174], [13.991, 3.669, 11.665], [6.638, 13.767, 4.831], [12.631, 6.659, 8.128], [7.372, 8.995, 8.537], [9.582, 7.605, 3.655], [0.876, 11.492, 4.702], [8.066, 7.312, 11.854], [7.8, 11.701, 4.946], [13.17, 8.12, 11.458], [12.406, 3.983, 9.838], [0.872, 13.31, 6.168], [11.037, 3.878, 3.692], [0.811, 1.967, 10.515], [2.94, 13.466, 9.99], [0.354, 13.936, 2.179], [9.434, 2.439, 0.899], [12.692, 8.635, 6.844], [4.725, 4.194, 2.756], [13.097, 5.987, 13.819], [4.659, 9.957, 10.082], [4.471, 12.994, 5.368], [12.505, 0.353, 8.452], [13.304, 4.206, 0.983], [1.089, 3.256, 0.159], [14.211, 7.741, 0.668], [7.713, 3.135, 4.035], [11.926, 7.653, 3.224], [8.426, 13.949, 8.561], [14.041, 5.297, 5.484], [4.72, 11.896, 12.699], [3.541, 12.555, 1.976], [2.622, 0.508, 13.402], [8.53, 11.159, 11.443], [2.547, 5.067, 0.007], [1.341, 10.742, 11.517], [4.962, 1.276, 8.007], [11.225, 13.719, 0.667], [10.688, 3.687, 7.064]]}}, "structure_as_vasp_had_left_it": {"cubic_cell_side_angstrom": 14.321, "positions_angstrom": {"As": [[13.764, 9.801, 10.396], [12.03, 8.199, 1.423], [5.699, 13.968, 12.533], [5.684, 9.565, 4.688], [5.257, 13.339, 8.843], [5.13, 8.683, 8.165], [2.468, 5.582, 12.243], [2.714, 10.956, 9.662], [9.604, 9.327, 12.957], [13.274, 12.468, 7.292], [13.291, 13.322, 13.825], [0.526, 9.399, 7.705], [5.889, 6.183, 5.263], [4.819, 0.725, 1.27], [6.975, 2.175, 7.697], [0.165, 3.468, 6.944], [11.786, 2.222, 4.801], [8.849, 4.486, 13.539], [11.271, 7.141, 10.269], [11.645, 5.332, 5.479], [10.943, 1.625, 13.107], [5.782, 5.304, 11.732], [9.689, 2.013, 9.707], [7.373, 7.497, 0.28], [2.67, 6.35, 7.373], [5.633, 11.635, 0.968]], "Se": [[6.518, 3.818, 13.501], [9.181, 0.725, 11.686], [9.156, 8.932, 5.982], [4.061, 12.766, 6.698], [4.749, 6.33, 8.618], [12.723, 10.47, 1.795], [6.941, 0.108, 0.252], [7.907, 3.65, 9.405], [8.46, 9.635, 0.739], [7.454, 4.476, 4.705], [10.002, 0.76, 4.173], [4.386, 9.537, 1.177], [1.526, 7.706, 9.06], [1.635, 9.012, 5.585], [11.214, 4.821, 11.071], [2.201, 4.133, 8.104], [13.665, 0.983, 2.49], [3.668, 9.862, 3.373], [9.042, 5.928, 1.145], [4.539, 3.237, 3.27], [4.392, 6.959, 12.838], [6.507, 7.693, 3.446], [7.28, 11.117, 3.742], [13.851, 0.044, 10.258], [1.245, 1.608, 5.662], [12.768, 10.97, 13.772], [1.246, 2.082, 3.38], [8.619, 7.175, 7.572], [11.126, 12.067, 6.196], [11.163, 13.042, 4.079], [3.864, 3.932, 11.172], [12.226, 11.723, 10.649], [10.149, 10.863, 9.961], [0.204, 3.34, 11.617], [6.629, 0.34, 4.852], [12.587, 6.528, 8.357], [7.455, 8.647, 8.924], [9.585, 7.85, 4.007], [0.1, 10.55, 4.631], [8.072, 7.528, 12.254], [7.458, 12.651, 5.546], [12.957, 8.055, 11.833], [12.926, 3.79, 9.846], [0.469, 12.732, 5.401], [11.134, 4.108, 3.446], [1.261, 1.642, 10.375], [3.331, 13.203, 10.298], [0.174, 13.265, 1.616], [9.68, 2.664, 0.552], [12.516, 8.622, 7.282], [3.843, 5.269, 4.334], [13.317, 5.589, 13.938], [4.756, 9.787, 10.279], [4.244, 0.389, 5.544], [12.79, 0.36, 8.17], [13.466, 3.612, 0.811], [1.381, 2.835, 0.172], [14.215, 7.287, 1.016], [6.607, 4.055, 2.527], [12.029, 7.864, 3.82], [8.64, 0.492, 8.133], [14.165, 5.207, 5.394], [5.047, 11.667, 12.966], [4.005, 12.985, 2.148], [3.75, 0.784, 13.414], [8.725, 11.225, 11.798], [2.675, 4.769, 0.2], [1.302, 10.713, 11.653], [5.016, 1.364, 8.948], [11.141, 14.078, 0.286], [10.975, 3.396, 6.791]]}}, "notes_on_the_results": {"why_null": "Values of youngs_modulus_gpa, bulk_modulus_gpa and shear_modulus_gpa that aren't known to be sound are left out."}, "run_times": ["melt and quench on a learned NEP in LAMMPS, and an anneal on PET-MAD-S 1.6, 6 runs (97 to 103 atoms): 1,077 to 1,174 s each on 4 vCPUs (AMD EPYC).", "r²SCAN+rVV10 relaxation in our DFT code, 6 runs (97 to 103 atoms): 100 to 579 s each on 8 vCPUs (AMD EPYC).", "r²SCAN optical spectrum and HSE06 levels in our DFT code, 6 runs (97 to 103 atoms): 118 to 340 s each on 16 vCPUs (AMD EPYC, Intel Xeon)."]}